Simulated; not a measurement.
{"property": "hyperfine couplings of a paramagnetic defect, as ESR and ENDOR would see them", "host": "β-Ga₂O₃", "formula": "Ga2O3", "defect": "Li on a site of Ga next to Zr on a site of Ga", "symbol": "Li_Ga–Zr_Ga", "charge": 0, "spin_S": "1/2", "lies_on": "site 1 of Ga's 2 kinds (4 O at a mean 1.84 Å in the crystal) and site 2 of Ga's 2 kinds (6 O at a mean 2.00 Å in the crystal)", "method": "Every coupling is calculated by DFT, and not measured, in the plane-wave PAW program VASP 6.6.1 (a patched build), with the tensors as in Szász, Hornos, Marsman and Gali (Phys. Rev. B 88, 075202). Each is under its method's name: the screened hybrid HSE06; DD-PBE0, an unscreened hybrid with a share of 1/ε∞ = 0.265 of exact exchange (with ε∞ from r²SCAN in our DFT code); the meta-GGA r²SCAN; or the GGA PBEsol. With less exact exchange a trapped carrier tends to spread further. The cell has 170 sites, on r²SCAN's lattice from our DFT code, with the Γ point alone, a cutoff of 435 eV and the PAW files Ga_d_GW, Li_sv_GW, O and Zr_sv_GW. The starting structure and the spin came from an earlier search over sites, shapes and spins, in r²SCAN and HSE06 in our DFT code. HSE06 relaxed it at that spin, aiming at forces under 0.05 eV/Å. Each method was then made self-consistent at that one structure and spin, from HSE06's orbitals. The contact term includes VASP's perturbative term for the core's polarisation at O, which VASP finds with a GGA's potential in every method. It leaves out the frozen core's polarisation at Ga and Zr. The calculation is scalar-relativistic, with no spin–orbit coupling, and so has no g shift and no orbital term. It has no vibrations either. Nuclear spins, moments and abundances are from EasySpin's table, after Stone (IAEA INDC(NDS)-0658 and 0650).", "lab_check": "For nuclei other than transition-metal guests' own, the method passed its check against 73 measured couplings of 45 centres: HSE06's median error in a coupling's size was 7%, with 65 within 30%. DD-PBE0's was 7%, r²SCAN's 10% and PBEsol's 19%. HSE06's median error in 16 measured quadrupole couplings' sizes was 8%, and 58 of 71 centres had the point group of their source's model. Signs weren't checked, and many of the measured values were read from abstracts or from others' tables. Another 8 measured centres have no finished calculation.", "known_error": "In tests in HSE06 on a few centres, the largest coupling of the atom with the most spin changed by up to 7% in a cell twice as large (5 centres, in SiC, AlN, Si₃N₄ and HfO₂), by up to 3% with a higher cutoff and finer grids (9 centres), and by under 1% when relaxed further (10). In the first two of those tests, weaker couplings changed by up to 11% and 6%. All of those were at the Γ point. For five more centres in smaller cells of InGaZnO₄, In₂O₃ and ZnO, three of them at a mean-value point, the higher cutoff and finer grids changed none by over 4%. In narrower gaps the spin reaches further, and the errors are larger: for Se⁺ in Si, in PBEsol, 512 sites on a mesh changed the nearest Si's coupling by about 20%, and a weaker one by over a factor of two. Each PAW file was tested on a few small radicals or free ions, against all-electron X2C in PySCF in the same functional, with the coupling's operator by our own code. Each isotope below has VASP's error in a for the worst test with s-like spin, and for the worst with pure p or d spin, whose a comes from polarisation alone, where there was such a test. Those errors are percentages of the all-electron HSE06 value, and a positive one lies on the side away from zero. With p or d spin, much of r²SCAN's and PBEsol's difference from HSE06 in a is this error in the core's treatment, so b and the atoms' spins compare the functionals more fairly. The field gradients weren't tested in that way. Quadrupole couplings of B, Zn, Ga, Ge and In may be somewhat off. Searching 61 defects again, with three times the random moves, found a lower state at 7 of their 183 stable charges (4%).", "definitions": "Couplings are for H = S·A·I, with the state's whole spin S, and include the sign of the isotope's magnetic moment. The isotropic part a is the contact term. The axial part b is half of the dipolar principal value of largest size, so an axial tensor has a + 2b along its axis and a − b across it. At g = 2, 28.0 MHz splits a line by 1 mT. Vzz is the electric field gradient's principal value of largest size, and η is |Vxx − Vyy|/|Vzz|. In the methods other than HSE06, b and Vzz are from the principal values whose axes lie nearest to HSE06's. An atom's spin is the net spin, in electrons, of all the space that is nearer to it than to any other atom, so a vacancy's is shared among its neighbours. The parts by angular momentum are those within its PAW sphere, which misses much of a diffuse orbital and can take in some of a neighbour's. Places are in Å from the defect's middle. They and the axes are in the Cartesian frame of the primitive cell below. A small v is a vacancy.", "notes": ["The quadrupole coupling of Li may be somewhat too large. ", "A small a of Zr is rough, and wasn't used in finding the point group. The couplings were calculated with VASP's fine grid doubled. "], "structure_in_HSE06": {"in_words": "One Li lies on a 4-fold site of Ga, with 4 O at 1.86 to 1.94 Å. One Zr lies on a 6-fold site of Ga, with 6 O at 1.92 to 2.29 Å. Those two atoms are 3.16 Å apart.", "atoms_as_element_x_y_z_spin": ["Li 0.02 -0.71 1.41 0.00", "Zr -0.02 0.71 -1.41 0.00", "O 1.11 0.79 1.48 0.00", "O -1.34 -0.75 2.69 0.00", "O -0.38 -0.91 -0.44 0.01", "O 1.08 -2.30 1.72 0.82", "O -0.39 2.41 -0.38 0.00", "O 2.02 0.76 -1.30 0.00", "O -1.97 0.77 -2.31 0.00", "O 0.13 -0.77 -3.07 0.00", "O 0.13 2.32 -3.04 0.00"]}, "spin_on_all_atoms_by_element": {"HSE06": {"Ga": -0.02, "Li": 0.0, "O": 1.02, "Zr": 0.0}, "DD-PBE0": {"Ga": -0.02, "Li": 0.0, "O": 1.02, "Zr": 0.0}, "r²SCAN": {"Ga": -0.02, "Li": 0.0, "O": 1.03, "Zr": 0.0}, "PBEsol": {"Ga": -0.02, "Li": 0.0, "O": 1.02, "Zr": 0.0}}, "isotopes": {"⁷Li": {"I": "3/2", "γ/2π_MHz/T": 16.548, "Q_barn": -0.04, "natural_abundance_percent": 92.41, "tests_on_radicals": {"with s-like spin": {"all_electron_a_in_HSE06_MHz": 385, "VASP's_error_percent": {"HSE06": -5, "r²SCAN": -7, "PBEsol": -4}}}}, "⁹¹Zr": {"I": "5/2", "γ/2π_MHz/T": -3.975, "Q_barn": -0.176, "natural_abundance_percent": 11.22, "tests_on_radicals": {"with pure d spin": {"all_electron_a_in_HSE06_MHz": 241, "VASP's_error_percent": {"HSE06": 16, "r²SCAN": 58}}, "with s-like spin": {"all_electron_a_in_HSE06_MHz": -255, "VASP's_error_percent": {"HSE06": -12, "r²SCAN": -9, "PBEsol": -10}}, "VASP's_error_in_b_in_HSE06_percent": 0}}, "¹⁷O": {"I": "5/2", "γ/2π_MHz/T": -5.774, "Q_barn": -0.0256, "natural_abundance_percent": 0.038, "tests_on_radicals": {"with s-like spin": {"all_electron_a_in_HSE06_MHz": -275, "VASP's_error_percent": {"HSE06": 3, "r²SCAN": 15, "PBEsol": 6}}, "with pure p spin": {"all_electron_a_in_HSE06_MHz": -58.8, "VASP's_error_percent": {"HSE06": 5, "r²SCAN": 69, "PBEsol": 19}}, "VASP's_error_in_b_in_HSE06_percent": 2}}, "⁶⁹Ga": {"I": "3/2", "γ/2π_MHz/T": 10.248, "Q_barn": 0.171, "natural_abundance_percent": 60.108, "tests_on_radicals": {"with s-like spin": {"all_electron_a_in_HSE06_MHz": 1783, "VASP's_error_percent": {"HSE06": -1, "r²SCAN": -3, "PBEsol": 0}}, "with pure p spin": {"all_electron_a_in_HSE06_MHz": -310, "VASP's_error_percent": {"HSE06": 22, "r²SCAN": 31, "PBEsol": 5}}, "VASP's_error_in_b_in_HSE06_percent": -2}}}, "about_the_shells": "No symmetry was imposed on the runs. The approximate point group has those of the crystal's operations that keep the nearby atoms within 0.07 Å (0.2 Å in a flexible network, if its bonds match), and the main spins and their couplings within 15%, in HSE06 or on a mesh if one was run. Spins and tensors are averaged over it, since the supercell and its k-point often have less symmetry than the defect. Where they split like nuclei by more than that, the group found is too low. A shell is the nuclei of one element that lie about as far from the defect's middle and whose principal values match within about 5% of the largest, by symmetry or by chance. Its values are their mean, and its place, neighbours and axis are those of one of them. Only the defect's own atoms, those with the most spin and the most strongly coupled are given, and none that lies nearly as close to the defect's image in the next cell. The values are for one frozen structure, whose spin can be gathered on fewer atoms than ESR finds. A real centre that hops or tunnels between like distortions shows their average, and one on another of the host's sites may differ.", "approximate_point_group": "C1", "shells": [{"nucleus": "⁷Li", "count": 1, "role": "the defect's own", "place_Å": "0.02 -0.71 1.41", "from_the_nearest_atom_with_the_most_spin_Å": 1.94, "neighbours": "4 O at 1.86 to 1.94 Å", "spin_on_each_atom": {"HSE06": -0.003, "DD-PBE0": -0.003, "r²SCAN": -0.004, "PBEsol": -0.003}, "spin_in_its_sphere_in_HSE06": {"p": -0.001}, "isotropic_a_MHz": {"HSE06": -2.94, "DD-PBE0": -3.0, "PBEsol": -2.22}, "axial_b_MHz": {"HSE06": 2.86, "DD-PBE0": 2.9, "r²SCAN": 2.55, "PBEsol": 2.09}, "principal_values_in_HSE06_MHz": [-6.22, -5.39, 2.78], "axis_of_b_in_HSE06": "-0.55 0.82 -0.16", "quadrupole_coupling_eQVzz/h_MHz": {"HSE06": -0.16, "DD-PBE0": -0.16, "r²SCAN": -0.14, "PBEsol": -0.11}}, {"nucleus": "⁹¹Zr", "count": 1, "role": "the defect's own", "place_Å": "-0.02 0.71 -1.41", "from_the_nearest_atom_with_the_most_spin_Å": 4.48, "neighbours": "6 O at 1.92 to 2.29 Å", "spin_on_each_atom": {"HSE06": 0.0, "DD-PBE0": 0.0, "r²SCAN": 0.0, "PBEsol": 0.0}, "isotropic_a_MHz": {"HSE06": -0.42, "DD-PBE0": -0.49, "r²SCAN": -0.49, "PBEsol": -0.36}, "axial_b_MHz": {"HSE06": -0.15, "DD-PBE0": -0.14, "r²SCAN": -0.21, "PBEsol": -0.29}, "principal_values_in_HSE06_MHz": [-0.71, -0.33, -0.22], "axis_of_b_in_HSE06": "0.34 0.86 -0.37", "quadrupole_coupling_eQVzz/h_MHz": {"HSE06": -52.0, "DD-PBE0": -52.1, "r²SCAN": -51.3, "PBEsol": -51.6}, "η_in_HSE06": 0.85}, {"nucleus": "¹⁷O", "count": 1, "role": "the one with the most spin in HSE06", "place_Å": "1.08 -2.30 1.72", "neighbours": "2 Ga at 1.89 to 2.00 Å and 1 Li at 1.94 Å", "spin_on_each_atom": {"HSE06": 0.825, "DD-PBE0": 0.835, "r²SCAN": 0.745, "PBEsol": 0.612}, "spin_in_its_sphere_in_HSE06": {"s": 0.013, "p": 0.669}, "isotropic_a_MHz": {"HSE06": -60.5, "DD-PBE0": -61.9, "r²SCAN": -103, "PBEsol": -31.8}, "core's_part_of_a_in_HSE06_MHz": 108, "axial_b_MHz": {"HSE06": -126, "DD-PBE0": -128, "r²SCAN": -115, "PBEsol": -92.8}, "principal_values_in_HSE06_MHz": [-312, 66.8, 64.1], "axis_of_b_in_HSE06": "-0.22 -0.05 0.97", "quadrupole_coupling_eQVzz/h_MHz": {"HSE06": -12.4, "DD-PBE0": -12.7, "r²SCAN": -10.7, "PBEsol": -7.53}, "η_in_HSE06": 0.54}, {"nucleus": "⁶⁹Ga", "count": 1, "place_Å": "0.03 -3.82 1.31", "from_the_nearest_atom_with_the_most_spin_Å": 1.89, "neighbours": "4 O at 1.81 to 1.89 Å", "spin_on_each_atom": {"HSE06": -0.006, "DD-PBE0": -0.006, "r²SCAN": -0.006, "PBEsol": -0.004}, "spin_in_its_sphere_in_HSE06": {"s": -0.005, "p": -0.01, "d": 0.005}, "isotropic_a_MHz": {"HSE06": -81.3, "DD-PBE0": -81.1, "r²SCAN": -82.6, "PBEsol": -71.4}, "axial_b_MHz": {"HSE06": 1.37, "DD-PBE0": 1.4, "r²SCAN": 1.48, "PBEsol": 1.5}, "principal_values_in_HSE06_MHz": [-83.7, -81.7, -78.6], "axis_of_b_in_HSE06": "-0.24 -0.05 0.97", "quadrupole_coupling_eQVzz/h_MHz": {"HSE06": -24.0, "DD-PBE0": -24.3, "r²SCAN": -22.2, "PBEsol": -20.4}, "η_in_HSE06": 0.77}, {"nucleus": "¹⁷O", "count": 1, "place_Å": "0.54 -2.28 4.15", "from_the_nearest_atom_with_the_most_spin_Å": 2.49, "neighbours": "3 Ga at 1.85 to 2.00 Å", "spin_on_each_atom": {"HSE06": 0.133, "DD-PBE0": 0.127, "r²SCAN": 0.169, "PBEsol": 0.198}, "spin_in_its_sphere_in_HSE06": {"s": 0.005, "p": 0.119}, "isotropic_a_MHz": {"HSE06": -34.5, "DD-PBE0": -34.4, "r²SCAN": -41.1, "PBEsol": -25.6}, "core's_part_of_a_in_HSE06_MHz": 19.9, "axial_b_MHz": {"HSE06": -23.6, "DD-PBE0": -22.6, "r²SCAN": -28.8, "PBEsol": -31.9}, "principal_values_in_HSE06_MHz": [-81.7, -11.0, -10.9], "axis_of_b_in_HSE06": "-0.24 0.02 0.97", "quadrupole_coupling_eQVzz/h_MHz": {"HSE06": 3.36, "DD-PBE0": 3.48, "r²SCAN": 2.6, "PBEsol": 2.23}, "η_in_HSE06": 0.11}, {"nucleus": "⁶⁹Ga", "count": 1, "place_Å": "3.07 -2.27 1.95", "from_the_nearest_atom_with_the_most_spin_Å": 2.0, "neighbours": "6 O at 1.92 to 2.07 Å", "spin_on_each_atom": {"HSE06": -0.006, "DD-PBE0": -0.006, "r²SCAN": -0.007, "PBEsol": -0.005}, "spin_in_its_sphere_in_HSE06": {"s": -0.003, "p": -0.006}, "isotropic_a_MHz": {"HSE06": -57.6, "DD-PBE0": -57.1, "r²SCAN": -59.1, "PBEsol": -56.4}, "axial_b_MHz": {"HSE06": -0.44, "DD-PBE0": -0.46, "r²SCAN": -0.58, "PBEsol": -0.43}, "principal_values_in_HSE06_MHz": [-58.5, -57.6, -56.8], "quadrupole_coupling_eQVzz/h_MHz": {"HSE06": 9.08, "DD-PBE0": 9.09, "r²SCAN": 9.01, "PBEsol": 9.69}, "η_in_HSE06": 0.99}, {"nucleus": "⁶⁹Ga", "count": 1, "place_Å": "1.48 -0.74 4.58", "from_the_nearest_atom_with_the_most_spin_Å": 3.29, "neighbours": "4 O at 1.83 to 1.86 Å", "spin_on_each_atom": {"HSE06": -0.002, "DD-PBE0": -0.002, "r²SCAN": -0.002, "PBEsol": -0.001}, "spin_in_its_sphere_in_HSE06": {"s": -0.001, "p": -0.002, "d": 0.001}, "isotropic_a_MHz": {"HSE06": -17.0, "DD-PBE0": -16.2, "r²SCAN": -23.4, "PBEsol": -23.6}, "axial_b_MHz": {"HSE06": 0.48, "DD-PBE0": 0.48, "r²SCAN": 0.62, "PBEsol": 0.72}, "principal_values_in_HSE06_MHz": [-17.7, -17.3, -16.1], "axis_of_b_in_HSE06": "-0.13 0.29 0.95", "quadrupole_coupling_eQVzz/h_MHz": {"HSE06": 16.8, "DD-PBE0": 16.8, "r²SCAN": 16.6, "PBEsol": 16.7}, "η_in_HSE06": 0.6}, {"nucleus": "⁶⁹Ga", "count": 1, "place_Å": "1.49 -3.79 4.61", "from_the_nearest_atom_with_the_most_spin_Å": 3.28, "neighbours": "4 O at 1.83 to 1.86 Å", "spin_on_each_atom": {"HSE06": -0.002, "DD-PBE0": -0.002, "r²SCAN": -0.002, "PBEsol": -0.001}, "spin_in_its_sphere_in_HSE06": {"s": -0.001, "p": -0.002, "d": 0.001}, "isotropic_a_MHz": {"HSE06": -16.4, "DD-PBE0": -15.6, "r²SCAN": -22.5, "PBEsol": -22.3}, "axial_b_MHz": {"HSE06": 0.52, "DD-PBE0": 0.52, "r²SCAN": 0.66, "PBEsol": 0.71}, "principal_values_in_HSE06_MHz": [-17.0, -16.8, -15.3], "axis_of_b_in_HSE06": "-0.15 -0.26 0.95", "quadrupole_coupling_eQVzz/h_MHz": {"HSE06": 16.2, "DD-PBE0": 16.2, "r²SCAN": 15.8, "PBEsol": 15.9}, "η_in_HSE06": 0.9}], "agreement_between_methods": {"about": "Each is against HSE06. The overlap is 1 − Σ|s − s′|/Σ(|s| + |s′|) over all atoms, and is 1 where their spins are the same. The counts and the mean are over the shells above that have a principal value of 5 MHz or more in HSE06, and the mean is of the changes' sizes, in the principal value whose axis lies nearest to that of HSE06's largest. DD-PBE0 has nearly HSE06's share of exact exchange in this host, so their agreement is little test.", "DD-PBE0": {"overlap_of_the_atoms'_spins": 0.99, "shells_with_the_same_sign_of_a": "7 of 7", "same_strongest_shell": true, "mean_change_in_the_largest_principal_value_percent": 2}, "r²SCAN": {"overlap_of_the_atoms'_spins": 0.92, "shells_with_the_same_sign_of_a": "6 of 6", "same_strongest_shell": true, "mean_change_in_the_largest_principal_value_percent": 18}, "PBEsol": {"overlap_of_the_atoms'_spins": 0.79, "shells_with_the_same_sign_of_a": "7 of 7", "same_strongest_shell": true, "mean_change_in_the_largest_principal_value_percent": 22}}, "host_crystal": {"space_group": "C2/m", "primitive_cell_Å": ["0.0000 3.0398 0.0000", "-1.3888 0.0000 5.6410", "6.1283 -1.5199 0.0022"], "supercell_matrix": [[-2, -2, -1], [-4, 1, 0], [1, -1, -2]], "nearest_image_Å": 12.6}, "run_times": ["a rough start in PBEsol or PBEsol+U, an HSE06 relaxation, and the couplings in HSE06 and then in the three other methods, in VASP (170 atoms): 10,644 s on 32 vCPUs (AMD EPYC)."]}